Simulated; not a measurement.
{"formula": "Co3NiSi4", "space_group": "R3", "property": "relaxed structure and formation energy", "method": {"name": "r²SCAN", "program": "dft", "known_error": "On alloys and other crystals with few anions or none in our tests, it missed measured formation enthalpies by 0.05 eV per atom and volumes by 1.5% on average. Its competing phases and elements may have used any of our builds. Put on one zero, their energies agreed within 0.13 meV per atom in nine of ten, but about one magnetic run in fifty ended in another state."}, "notes": ["A learned potential took the relaxation's first steps, and DFT finished it. No distortion of lower symmetry was looked for, except any that an order of spins or orbitals brings, so the crystal may be unstable against one.", "The hull is built from a list of measured and predicted phases of these elements, in the same method. Most of those were relaxed by a learned potential and then loosely by DFT, which in a few left the potential's cell as it was.", "In our tests the cohesive energies of 22 transition metals missed by 0.4 eV per atom on average, and a compound carries its elements' errors in proportion.", "The states at the Fermi level are averaged over about 0.1 eV.", "A label such as Si1 counts that element's sites, in the structure's order.", "The formation energy is relative to ferromagnetic fcc Co (lower in r²SCAN than its usual form), ferromagnetic fcc Ni and diamond Si.", "Our list of phases has no other structure of this formula, so none was compared.", "r²SCAN puts the magnetic metals Cr, Fe and Co too low in energy beside many of their compounds, so one that has been made can seem unstable, most of all where that element is among its competing phases. In our tests, the formation energies of CoSb, Co₂P, Zr₂Co, HfCo₂, FeGe, FeSi and Cr₃Si lay about 0.1 to 0.2 eV per atom above measured ones, but those of Pt's alloys with Cr or Fe (CrPt₃, FePt, FePt₃ and Fe₃Pt) lay about as far below."], "values": {"formation_energy_eV_per_atom": -0.465, "energy_above_hull_meV_per_atom": 13, "cohesive_energy_eV_per_atom": 5.15, "band_gap_eV": 0.0, "states_at_fermi_level_per_eV_per_atom": 0.41, "unenhanced_sommerfeld_coefficient_mJ_per_K2_per_mol_of_atoms": 0.96, "density_g_per_cm3": 6.79, "volume_Å3_per_atom": 10.64, "magnetic_order": "none", "dimensions_of_bonding": 3, "is_polar": true, "nearest_neighbours_Å": {"Co–Si": 2.29, "Ni–Si": 2.33}, "neighbours": {"Co": "7 Si (1 at 2.29, 3 at 2.33 and 3 at 2.40 Å), 2 Ni at 2.69 and 2.71 Å and 4 Co (2 at 2.70 and 2 at 2.73 Å)", "Ni": "7 Si (3 at 2.33, 1 at 2.34 and 3 at 2.41 Å) and 6 Co (3 at 2.69 and 3 at 2.71 Å)", "Si1": "6 Co (3 at 2.33 and 3 at 2.40 Å), 1 Ni at 2.34 Å and 6 Si (3 at 2.70 and 3 at 2.74 Å)", "Si2": "5 Co (1 at 2.29, 2 at 2.33 and 2 at 2.40 Å), 2 Ni at 2.33 and 2.41 Å and 6 Si at 2.70 to 2.74 Å"}, "lowest_mixture_of_other_formulas": [{"formula": "CoSi", "space_group": "P2_13", "share_of_atoms": 0.75, "formation_energy_eV_per_atom": -0.479, "structure_is_from": "the Materials Project"}, {"formula": "NiSi", "space_group": "Pnma", "share_of_atoms": 0.25, "formation_energy_eV_per_atom": -0.475, "structure_is_from": "the Materials Project"}], "energy_above_that_mixture_meV_per_atom": 13}, "structure": {"cell": {"a": 6.212, "c": 7.64}, "sites": [["Co", "9b", 0.0281, 0.7613, 0], ["Ni", "3a", 0, 0, 0.5308], ["Si", "3a", 0, 0, 0.2251], ["Si", "9b", 0.1017, 0.3962, 0.4363]], "relaxed_in": "r²SCAN", "before_relaxation": {"source": "a guess, made by putting other elements into another crystal's structure, and relaxing or resizing it with learned potentials", "space_group": "R3", "cell": {"a": 6.208, "c": 7.641}, "sites": [["Co", "9b", 0.0289, 0.762, 0], ["Ni", "3a", 0, 0, 0.5297], ["Si", "3a", 0, 0, 0.225], ["Si", "9b", 0.1019, 0.3971, 0.4364]]}}, "notes_on_the_results": {"notes": ["The relaxed crystal is itself among the listed phases, one built by analogy with a form of FeCo₃Si₄.", "No lower state came from starting with parallel or opposed spins. The first, coarse run had moments, which died in the relaxation."]}, "run_times": {"relaxation_and_ground_state": ["The learned potential PET-OMat, first guess at the structure, which DFT may not use (8 atoms): 12 s on 4 vCPUs (AMD EPYC).", "r²SCAN single point, 6 runs (8 atoms): from 9 s (432 k-points, light settings) to 21 s (1,024 k-points) on 4 vCPUs (AMD EPYC), summing to 90 s.", "r²SCAN single point, 5 runs (spin-polarised, light settings): from 11 s (16 atoms, 6×6×6 k-mesh) to 31 s (16 atoms, 216 k-points) on 16 vCPUs (AMD EPYC), summing to 1.8 min.", "r²SCAN relaxation, 2 runs (8 atoms, 432 k-points, spin-polarised, 6 steps): 16 to 17 s each on 16 vCPUs (AMD EPYC).", "r²SCAN single point with band energies (8 atoms, 500 k-points, bands at 468 k-points): 15 s on 16 vCPUs (AMD EPYC).", "Together these used 49 vCPU-minutes."]}}